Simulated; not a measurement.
{"formula": "Ca2Cu6As5", "space_group": "I4/mmm", "property": "optical response and colour of a metal", "method": {"name": "r²SCAN", "program": "dft", "known_error": "In our tests on 21 metals, its reflectance near 633 nm missed the measured one by 4 percentage points in the median, but by 19 to 28 in copper, TiN and AuAl₂, and in an earlier test by 38 in VN."}, "notes": ["The spectrum is that of independent particles, without local fields or spin–orbit coupling. The free electrons' damping isn't calculated, but taken as 0.1 eV. The transitions between bands are smeared by 0.1 eV, and their lifetimes, which would smooth peaks and dips, are left out.", "r²SCAN puts the filled d bands of Cu too high, so any transitions from them begin too low, in a true metal by some tenths of an eV.", "The lowest plasmon is taken as the first energy at which ε₁ rises through zero with an ε₂ under 2, or under 5 if that zero is sharp. The strongest peak of energy loss can lie far higher. Over 8 eV ε₁ often grazes zero, so the plasmon can be many eV wide, and another zero could have counted. Its energy hasn't been tested against measurement."], "structure": {"cell": {"a": 4.12, "c": 26.17}, "sites": [["Ca", "4e", 0, 0, 0.1478], ["Cu", "4d", 0, 0.5, 0.25], ["Cu", "8g", 0, 0.5, 0.0522], ["As", "2a", 0, 0, 0], ["As", "4e", 0, 0, 0.3007], ["As", "4e", 0, 0, 0.3975]], "relaxed_in": "r²SCAN", "starting_structure": "a calculated one, made by putting other elements into a structure from the Materials Project or the Crystallography Open Database and relaxing it with the learned potential PET-OMat"}, "values": {"unscreened_plasma_energy_of_free_electrons_eV": 3.3, "least_unscreened_plasma_energy_over_polarisations_eV": 3.03, "polarisation_of_plasmon_and_onset": "across c", "lowest_plasmon_eV": 15.37, "interband_onset_eV": null, "reflectance_percent": {"450 nm": 42, "550 nm": 48, "633 nm": 47, "650 nm": 45}, "permittivity_at_633_nm": {"ε1": 4.6, "ε2": 16}, "interband_ε2": {"0.5 eV": 22, "0.75 eV": 15, "1 eV": 17, "1.25 eV": 17, "1.5 eV": 17, "2 eV": 16, "3 eV": 13, "5 eV": 8.0}, "colour_CIELAB": {"L*": 74, "a*": -1, "b*": 5, "C*": 5}, "sunlight_absorbed_by_an_opaque_piece_percent": 53, "daylight_through_a_10_nm_film_percent": 31, "width_of_hyperbolic_range_eV": 0.0, "absorption_of_a_small_sphere_in_water_um2_per_um3": {"400 to 700 nm": 14, "700 to 1350 nm": 7.3}, "mean_interband_ε2_from_800_to_2500_nm": 17}, "ground_state": {"method": "r²SCAN", "program": "dft", "energy_above_hull_meV_per_atom": 23, "magnetic_order": "none"}, "notes_on_the_results": {"notes": ["A reflectance is a flat surface's at normal incidence, and the colour is that of its mirror reflection in daylight. They and ε are means over polarisations. The film is free-standing, and the sunlight is AM1.5G. The sphere is far smaller than the wavelength, and a value for a range is a mean over photon energy.", "The crystal is so anisotropic that the film is calculated from the whole tensor of ε, and not from its mean. The film's value is the daylight that passes through flat grains which are much wider than the wavelength, averaged over all their orientations, for unpolarised light that falls face on. A single crystal 10 nm thick would pass 29 to 37%, depending on its orientation. A film whose grains are far smaller than its thickness would pass 30%, by Bruggeman's effective medium. We haven't tested either model of the grains against a measured film, and grains of a size between them can give a value outside both.", "The free electrons' plasma energy is 3.30 eV (3.4 across c and 3.0 along c). The plasmon is given for light polarised across c, where the crystal conducts best. That polarisation's ε₁ first rises through zero at 1.07 eV, but with an ε₂ of 9.5 that is too damped to count as a plasmon. The lowest zero that is sharp, or has little loss, is the plasmon at 15.37 eV.", "Up to 8 eV, the mean ε₂ of the transitions between bands has a local peak of 13 at 3.2 eV. For light polarised across c, the ε₂ of the transitions between bands is already over 1 at 0.3 eV, the lowest energy that is looked at, so no onset is given. A clear window, in which it stays under 1 just above the plasmon, is looked for only where the plasmon lies under 5 eV.", "At 633 nm, by axis, ε is 11 + 9.8i across c and −8.4 + 28i along c. Depending on the polarisation, it reflects 37% across c and 65% along c, a contrast of 27 points by the unrounded values.", "Between 0.5 and 5 eV, a small sphere of it in water absorbs with its most prominent peak at 1.07 eV, where its cross-section for each volume is 8.0 μm² per μm³ and ε is −0.02 + 9.5i for the polarisation that absorbs most. By 5 eV that cross-section has risen further, to 58. The sphere's plasmon needs ε₁ near −3.5 and a small ε₂.", "From 1.61 eV to 3.81 eV, ε₁ is negative for one polarisation and positive for another, and that is the widest of several such stretches. But to count as hyperbolic it has to be larger in size than ε₂ in both, and no such range is 0.05 eV wide. Within that stretch it comes nearest at 2.37 eV, where ε is 7.7 + 10i across c and −9.0 + 12i along c."]}, "run_times": {"this_property": ["r²SCAN single point with independent-particle optics (13 atoms, 256 k-points, 128-point k-mesh for the optics, 182 bands, k·p interpolation between the k-points): 73 s on 4 vCPUs (AMD EPYC)."]}}